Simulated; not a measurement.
{"formula": "ScSb2", "space_group": "Pnma", "property": "optical response and colour of a metal", "method": {"name": "r²SCAN", "program": "dft", "known_error": "In our tests on 21 metals, its reflectance near 633 nm missed the measured one by 4 percentage points in the median, but by 19 to 28 in copper, TiN and AuAl₂, and in an earlier test by 38 in VN."}, "notes": ["The spectrum is that of independent particles, without local fields or spin–orbit coupling. The free electrons' damping isn't calculated, but taken as 0.1 eV. The transitions between bands are smeared by 0.1 eV, and their lifetimes, which would smooth peaks and dips, are left out.", "A reflectance is a flat surface's at normal incidence, and the colour is that of its mirror reflection in daylight. They and ε are means over polarisations. The film is free-standing and has that mean ε, and the sunlight is AM1.5G. The sphere is far smaller than the wavelength, and a value for a range is a mean over photon energy.", "The lowest plasmon is taken as the first energy at which ε₁ rises through zero with an ε₂ under 2, or under 5 if that zero is sharp. The strongest peak of energy loss can lie far higher. Over 8 eV ε₁ often grazes zero, so the plasmon can be many eV wide, and another zero could have counted. Its energy hasn't been tested against measurement."], "values": {"unscreened_plasma_energy_of_free_electrons_eV": 3.46, "least_unscreened_plasma_energy_over_polarisations_eV": 2.31, "polarisation_of_plasmon_and_onset": "along b", "lowest_plasmon_eV": 15.79, "interband_onset_eV": null, "reflectance_percent": {"450 nm": 57, "550 nm": 57, "633 nm": 54, "650 nm": 54}, "permittivity_at_633_nm": {"ε1": 10, "ε2": 26}, "interband_ε2": {"0.5 eV": 56, "0.75 eV": 30, "1 eV": 24, "1.25 eV": 25, "1.5 eV": 23, "2 eV": 27, "3 eV": 20, "5 eV": 8.6}, "colour_CIELAB": {"L*": 80, "a*": -2, "b*": -1, "C*": 2}, "sunlight_absorbed_by_an_opaque_piece_percent": 44, "daylight_through_a_10_nm_film_percent": 15, "width_of_hyperbolic_range_eV": 0.0, "absorption_of_a_small_sphere_in_water_um2_per_um3": {"400 to 700 nm": 10, "700 to 1350 nm": 4.3}, "mean_interband_ε2_from_800_to_2500_nm": 29}, "structure": {"cell": {"a": 7.375, "b": 3.974, "c": 10.102}, "sites": [["Sc", "4c", 0.237, 0.25, 0.1587], ["Sb", "4c", 0.0805, 0.25, 0.8428], ["Sb", "4c", 0.1346, 0.25, 0.4493]], "relaxed_in": "r²SCAN", "starting_structure": "a calculated one from the Alexandria database"}, "ground_state": {"method": "r²SCAN", "program": "dft", "energy_above_hull_meV_per_atom": 88, "magnetic_order": "none"}, "notes_on_the_results": {"notes": ["The free electrons' plasma energy is 3.46 eV (3.7 along a, 4.1 along b and 2.3 along c). The plasmon is given for light polarised along b, where the crystal conducts best. That polarisation's ε₁ first rises through zero at 1.35 eV, but with an ε₂ of 23 that is too damped to count as a plasmon. The lowest zero that is sharp, or has little loss, is the plasmon at 15.79 eV.", "Up to 8 eV, the mean ε₂ of the transitions between bands has a local peak of 29 at 2.2 eV. For light polarised along b, the ε₂ of the transitions between bands is already over 1 at 0.3 eV, the lowest energy that is looked at, so no onset is given. A clear window, in which it stays under 1 just above the plasmon, is looked for only where the plasmon lies under 5 eV.", "At 633 nm, depending on the polarisation, it reflects 57% along a, 53% along b and 53% along c, a contrast of 5 points by the unrounded values.", "The absorption of a small sphere of it in water has no strong, clear peak between 0.5 and 5 eV, but rises to 57 μm² per μm³ by 5 eV. The sphere's plasmon needs ε₁ near −3.5 and a small ε₂.", "From 0.32 eV to 1.34 eV, ε₁ is negative for one polarisation and positive for another, and that is the widest of several such stretches. But to count as hyperbolic it has to be larger in size than ε₂ in both, and no such range is 0.05 eV wide. Within that stretch it comes nearest at 0.79 eV, where ε is 1.0 + 34i along a, −17 + 40i along b and 8.5 + 20i along c."]}, "run_times": {"this_property": ["r²SCAN single point with independent-particle optics (12 atoms, 192 k-points, 96-point k-mesh for the optics, 187 bands, k·p interpolation between the k-points): 3.8 min on 4 vCPUs (AMD EPYC)."]}}